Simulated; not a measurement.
{"material": "amorphous SiO₂/largely crystalline HfO₂ with an oxide layer of 50% Mo and 50% Yb", "family": "dipole layers between amorphous silica and largely crystalline hafnia", "design": {"dopant": "Yb", "codopant": "Mo", "share": 50}, "added_cations_1e14_per_cm2": {"Mo": 3.63, "Yb": 3.63}, "method": "Learned potentials made this structure. NEP89 quenched the two films, and PET-MAD relaxed them, and then, with every mass set to 25 u, melted the middle of the stack at 5000 K, held it at 3200 K for 4.5 ps, cooled it to 1400 K in 9 ps and then to 100 K, and relaxed it. r²SCAN in VASP at 420 eV (PAW, Γ point, dipole correction) then relaxed it for up to 12 steps, towards 0.12 eV/Å. Atoms tagged 0 stayed where the potentials put them, and those tagged 2 moved as one body. A threshold shift is the vacuum step of a blank, which is the same stack with a layer of HfO₂, less this stack's. The learned potential is poor for open 4f shells, so it melted Lu in place of Yb, and only the DFT relaxation tells the two apart. There Yb is trivalent, with its 4f electrons held in the core, so their levels are left out of the gap. Our DFT code has no PAW file of Eu, Gd or Yb with 4f in the core, so VASP calculated these cells. The undoped ones are our DFT code's.", "check_against_measurements": "This method missed its check: for six elements, differences between mean shifts were 0.32 V off, where 0.25 was allowed and predicting no change gives 0.44. That supports a large change's direction, and not its size. The other quantities are unchecked. No measured shift was compared for Mo. No measured shift was compared for Yb.", "limits": "There is no silicon channel, gate metal or fixed charge, and the layer was put at the interface by hand. The potentials have no explicit long-range electrostatics. PET-MAD's energies favour large dipoles more than r²SCAN's do, so it probably exaggerates differences between layers. The slab's free faces can set its gap. The melt's height is fixed by an assumed volume for each oxide, which the added thickness mostly repeats.", "note": "This is one small glass. Its step scatters from glass to glass by 0.6 to 1.2 V, depending on the layer, so only the mean of many is a prediction. A state's shares are of its weight inside VASP's PAW spheres, and another division would give other shares.", "zero_of_the_shifts": "The blank only adds HfO₂ to HfO₂, which should shift nothing, yet its vacuum step lies 0.26 ± 0.05 V from that of the stack with no layer, for an unknown cause. So the zero of these shifts is unsure by about that much, and those from the blank were mostly more negative than the measured ones. This layer's mean shift is negative from the blank and positive from the stack with no layer, so the calculation doesn't show which way it moves a threshold.", "threshold_shift_of_all_cells_V": {"mean": -0.118, "standard_error": 0.078, "cells": 128, "mean_from_the_stack_with_no_layer": 0.147}, "r2SCAN": {"vacuum_step_hafnia_less_silica_eV": -1.851, "slab_gap_eV": 2.647, "highest_filled_state_shares": {"Si": 0.0, "O": 0.9, "Hf": 0.0, "Mo": 0.0, "Yb": 0.09}, "lowest_empty_state_shares": {"Si": 0.0, "O": 0.25, "Hf": 0.05, "Mo": 0.66, "Yb": 0.03}, "threshold_shift_V": -0.241, "largest_force_left_eV_per_angstrom": 0.318, "dopants": {"Mo": {"effective_coordination_number": 4.15, "oxygen_bond_angstrom": 1.804, "share_of_its_oxygens_on_Si": 0.11, "share_of_its_oxygens_on_Hf": 0.56}, "Yb": {"effective_coordination_number": 5.21, "oxygen_bond_angstrom": 2.208, "share_of_its_oxygens_on_Si": 0.35, "share_of_its_oxygens_on_Hf": 0.55}}, "Si_O_Si_bridges": 43, "oxygens_on_one_Si": 10, "O_O_bonds": 0}, "structure_from_the_learned_potentials": {"cell_angstrom": [10.5, 10.5, 30.0], "elements": "Si O Si Si Si O O O O Si O O Si O O O O O Si O O Si O O Si Si O Si O Si O O O O Si O O Si O Si O O O Si Si O Si Si Si O Si O O O Si O O O O O O O O Si O O O O O Si O O O Hf Hf Hf Hf Hf Hf O Hf O Hf O O O O O Hf Hf O O O O Hf O O O Hf O O O O O Hf O O O O Hf Hf Hf Hf O O O O O O O O Hf O Hf O O O Hf O O O O Hf O O O O Hf O Hf O O Hf O Mo O Yb Yb O Mo Yb Yb Mo O O Mo O O O O O O O O O O O O O O", "tags": "11110110001110111110001100100110001001000111100100111100011001000011011112122121111121212221122221111212121121221211221111211221112211222222122211111111111111111111111111", "positions_angstrom": [[8.711, 10.348, 11.196], [7.642, 0.52, 12.251], [8.876, 2.662, 15.579], [2.504, 7.633, 9.561], [8.864, 7.868, 6.479], [0.313, 2.18, 12.022], [1.679, 6.921, 10.748], [5.533, 2.681, 6.816], [7.373, 4.471, 6.176], [2.384, 2.802, 9.032], [5.183, 10.478, 10.682], [9.182, 3.841, 10.419], [5.381, 3.607, 11.284], [10.433, 10.126, 8.707], [4.832, 8.484, 12.19], [8.779, 0.973, 9.995], [8.357, 8.866, 10.515], [3.088, 1.557, 9.796], [7.652, 7.714, 9.523], [9.747, 3.645, 5.527], [7.304, 3.575, 8.62], [9.928, 2.061, 5.907], [5.736, 9.462, 14.968], [10.133, 10.203, 11.996], [4.35, 5.27, 8.936], [6.373, 3.944, 7.326], [3.373, 8.906, 10.025], [0.784, 9.171, 7.695], [3.167, 4.187, 8.817], [0.992, 6.299, 12.038], [0.561, 4.778, 11.879], [6.188, 0.344, 5.797], [8.029, 0.079, 7.643], [1.421, 7.861, 8.38], [0.126, 3.452, 11.054], [2.064, 2.247, 7.568], [4.922, 0.519, 8.15], [6.997, 1.812, 13.038], [10.311, 8.581, 6.558], [8.949, 4.845, 6.309], [3.718, 6.763, 9.015], [1.557, 6.354, 16.095], [1.704, 3.935, 17.236], [8.474, 4.625, 9.198], [4.648, 1.108, 9.661], [1.906, 10.106, 7.012], [2.13, 1.106, 6.435], [1.19, 1.93, 15.313], [5.07, 1.144, 6.65], [5.334, 5.141, 7.667], [4.914, 8.852, 10.643], [10.318, 8.222, 20.363], [5.388, 2.448, 10.118], [7.98, 6.102, 9.799], [7.746, 10.481, 6.037], [3.649, 1.097, 5.851], [9.071, 6.394, 5.804], [5.212, 4.95, 10.32], [6.779, 3.169, 12.119], [9.815, 1.931, 7.536], [0.899, 1.515, 5.436], [5.531, 1.433, 13.685], [9.45, 4.824, 7.866], [9.256, 0.728, 8.475], [8.181, 7.773, 7.964], [7.981, 8.925, 5.597], [4.286, 3.707, 12.447], [10.484, 3.108, 15.369], [8.751, 1.072, 5.32], [0.766, 0.714, 12.661], [6.06, 8.06, 9.753], [1.038, 3.2, 9.771], [3.335, 1.589, 18.899], [6.89, 9.089, 24.251], [5.165, 7.559, 19.383], [8.64, 6.505, 23.152], [5.138, 1.254, 23.15], [3.301, 5.078, 20.598], [5.138, 6.503, 23.153], [8.788, 6.143, 17.722], [6.916, 4.869, 20.466], [8.506, 4.126, 16.18], [8.642, 2.23, 19.242], [0.6, 6.073, 18.786], [1.637, 10.384, 24.62], [8.673, 3.628, 20.759], [10.393, 5.097, 22.673], [1.568, 6.185, 21.111], [10.389, 9.092, 24.252], [1.638, 6.504, 23.157], [10.385, 10.346, 22.668], [1.568, 1.013, 21.074], [4.972, 3.93, 20.129], [3.387, 10.341, 22.666], [10.389, 3.84, 24.254], [6.89, 2.367, 22.862], [1.636, 2.69, 24.677], [5.194, 6.313, 21.064], [8.835, 7.706, 19.115], [7.227, 3.695, 18.727], [8.652, 6.182, 20.705], [8.64, 7.941, 24.679], [10.47, 1.163, 19.009], [5.138, 10.382, 24.622], [6.802, 10.304, 20.442], [10.39, 7.622, 22.862], [8.628, 0.908, 21.006], [10.282, 7.255, 12.568], [8.637, 10.383, 24.626], [3.403, 0.301, 20.507], [8.64, 1.254, 23.151], [3.389, 9.09, 24.25], [10.426, 10.228, 20.536], [1.638, 7.944, 24.68], [5.194, 1.122, 21.071], [5.546, 3.631, 16.615], [6.891, 10.34, 22.666], [3.388, 7.616, 22.864], [2.609, 8.358, 17.661], [6.502, 6.544, 15.788], [2.075, 6.304, 13.258], [1.5, 2.497, 18.493], [10.388, 2.374, 22.859], [6.98, 5.041, 17.091], [7.053, 8.331, 19.975], [6.89, 7.616, 22.863], [8.636, 5.132, 24.623], [10.471, 5.052, 16.963], [1.999, 9.267, 20.008], [0.122, 8.382, 17.895], [5.139, 2.69, 24.676], [3.385, 5.089, 22.67], [10.454, 4.918, 20.453], [10.081, 3.697, 18.631], [6.886, 5.09, 22.668], [3.388, 2.367, 22.862], [5.137, 5.131, 24.626], [3.387, 3.838, 24.253], [8.64, 2.691, 24.679], [1.636, 1.256, 23.148], [7.899, 8.072, 14.16], [5.139, 7.941, 24.677], [6.889, 3.838, 24.251], [1.638, 5.133, 24.633], [1.591, 7.809, 18.887], [9.746, 6.154, 15.15], [5.291, 2.574, 18.513], [4.177, 10.044, 13.38], [8.73, 1.613, 16.811], [6.508, 8.345, 16.046], [9.868, 10.286, 17.072], [4.439, 3.29, 14.492], [2.793, 6.676, 14.88], [2.284, 0.198, 12.602], [3.315, 6.598, 19.25], [9.568, 7.65, 14.259], [0.453, 0.898, 14.274], [8.853, 9.828, 19.084], [4.062, 5.497, 15.034], [4.804, 9.408, 20.039], [2.648, 2.394, 14.876], [8.028, 8.921, 16.765], [3.308, 8.345, 14.791], [6.414, 6.047, 18.801], [1.151, 1.187, 16.768], [1.776, 3.779, 20.176], [10.348, 8.911, 15.167], [8.041, 2.252, 14.257], [6.834, 1.161, 18.975], [5.431, 8.327, 17.471]]}, "structure_after_r2SCAN": {"cell_angstrom": [10.5, 10.5, 30.0], "elements": "Si O Si Si Si O O O O Si O O Si O O O O O Si O O Si O O Si Si O Si O Si O O O O Si O O Si O Si O O O Si Si O Si Si Si O Si O O O Si O O O O O O O O Si O O O O O Si O O O Hf Hf Hf Hf Hf Hf O Hf O Hf O O O O O Hf Hf O O O O Hf O O O Hf O O O O O Hf O O O O Hf Hf Hf Hf O O O O O O O O Hf O Hf O O O Hf O O O O Hf O O O O Hf O Hf O O Hf O Mo O Yb Yb O Mo Yb Yb Mo O O Mo O O O O O O O O O O O O O O", "tags": "11110110001110111110001100100110001001000111100100111100011001000011011112122121111121212221122221111212121121221211221111211221112211222222122211111111111111111111111111", "positions_angstrom": [[8.6, 10.315, 11.133], [7.468, 0.454, 12.124], [8.741, 2.579, 15.383], [2.48, 7.595, 9.547], [8.864, 7.868, 6.479], [0.217, 2.092, 11.97], [1.649, 6.792, 10.666], [5.533, 2.681, 6.816], [7.373, 4.471, 6.176], [2.384, 2.802, 9.032], [5.091, 10.44, 10.695], [9.185, 3.868, 10.423], [5.328, 3.59, 11.204], [10.433, 10.126, 8.707], [4.766, 8.391, 12.142], [8.755, 0.98, 9.983], [8.274, 8.85, 10.46], [3.073, 1.553, 9.803], [7.599, 7.69, 9.487], [9.747, 3.645, 5.527], [7.304, 3.575, 8.62], [9.928, 2.061, 5.907], [5.738, 9.473, 14.691], [9.987, 10.114, 11.97], [4.35, 5.27, 8.936], [6.373, 3.944, 7.326], [3.307, 8.886, 10.027], [0.784, 9.171, 7.695], [3.167, 4.187, 8.817], [0.858, 6.244, 11.92], [0.634, 4.668, 11.915], [6.188, 0.344, 5.797], [8.029, 0.079, 7.643], [1.421, 7.861, 8.38], [0.112, 3.398, 11.039], [2.064, 2.247, 7.568], [4.922, 0.519, 8.15], [6.855, 1.746, 12.918], [10.311, 8.581, 6.558], [8.949, 4.845, 6.309], [3.718, 6.763, 9.015], [1.436, 6.348, 16.047], [1.522, 3.841, 17.026], [8.466, 4.626, 9.191], [4.619, 1.084, 9.651], [1.906, 10.106, 7.012], [2.13, 1.106, 6.435], [1.055, 1.868, 15.171], [5.07, 1.144, 6.65], [5.334, 5.141, 7.667], [4.862, 8.801, 10.607], [10.088, 8.117, 19.964], [5.391, 2.423, 10.055], [7.937, 6.091, 9.779], [7.746, 10.481, 6.037], [3.649, 1.097, 5.851], [9.071, 6.394, 5.804], [5.232, 4.956, 10.294], [6.683, 3.163, 12.087], [9.815, 1.931, 7.536], [0.899, 1.515, 5.436], [5.378, 1.405, 13.544], [9.45, 4.824, 7.866], [9.256, 0.728, 8.475], [8.181, 7.773, 7.964], [7.981, 8.925, 5.597], [4.142, 3.65, 12.271], [10.344, 3.041, 15.199], [8.751, 1.072, 5.32], [0.634, 0.617, 12.594], [6.004, 8.048, 9.692], [1.023, 3.169, 9.758], [3.12, 1.53, 18.598], [6.642, 9.058, 23.85], [4.894, 7.511, 18.983], [8.392, 6.474, 22.751], [4.89, 1.222, 22.749], [3.074, 5.024, 20.217], [4.89, 6.472, 22.752], [8.551, 6.036, 17.39], [6.682, 4.824, 20.093], [8.305, 4.044, 15.89], [8.411, 2.134, 18.883], [0.317, 5.96, 18.489], [1.389, 10.353, 24.22], [8.427, 3.586, 20.402], [10.145, 5.066, 22.272], [1.367, 6.244, 20.694], [10.141, 9.061, 23.851], [1.39, 6.472, 22.756], [10.138, 10.315, 22.267], [1.34, 1.024, 20.685], [4.723, 3.898, 19.758], [3.139, 10.31, 22.265], [10.141, 3.809, 23.853], [6.642, 2.335, 22.461], [1.388, 2.659, 24.276], [4.928, 6.294, 20.679], [8.577, 7.643, 18.699], [6.981, 3.616, 18.398], [8.378, 6.149, 20.332], [8.392, 7.91, 24.278], [10.239, 1.107, 18.731], [4.89, 10.351, 24.222], [6.534, 10.246, 20.081], [10.142, 7.591, 22.461], [8.361, 0.846, 20.631], [9.983, 7.082, 12.216], [8.389, 10.352, 24.226], [3.153, 0.208, 20.157], [8.392, 1.223, 22.75], [3.141, 9.058, 23.849], [10.216, 10.149, 20.187], [1.391, 7.912, 24.279], [4.95, 1.065, 20.684], [5.345, 3.553, 16.297], [6.643, 10.308, 22.265], [3.14, 7.585, 22.464], [2.416, 8.526, 17.688], [6.276, 6.441, 15.469], [1.74, 6.604, 13.246], [1.282, 2.417, 18.3], [10.14, 2.343, 22.458], [6.776, 4.963, 16.774], [6.801, 8.308, 19.524], [6.642, 7.585, 22.462], [8.388, 5.101, 24.222], [10.305, 4.969, 16.7], [1.693, 9.198, 19.931], [-0.054, 8.247, 17.568], [4.891, 2.659, 24.275], [3.137, 5.058, 22.269], [10.173, 4.842, 20.098], [9.854, 3.608, 18.318], [6.638, 5.059, 22.267], [3.14, 2.336, 22.462], [4.889, 5.1, 24.225], [3.14, 3.807, 23.852], [8.392, 2.66, 24.278], [1.388, 1.224, 22.747], [7.745, 7.923, 13.933], [4.891, 7.91, 24.276], [6.641, 3.807, 23.85], [1.391, 5.102, 24.232], [1.319, 7.713, 18.734], [9.668, 6.031, 14.876], [5.064, 2.481, 18.185], [4.077, 10.011, 13.256], [8.595, 1.533, 16.616], [6.375, 8.243, 15.736], [9.751, 10.163, 16.762], [4.26, 3.259, 14.311], [2.642, 6.711, 14.814], [2.142, 0.087, 12.523], [3.085, 6.469, 18.822], [9.426, 7.512, 13.962], [0.287, 0.797, 14.197], [8.712, 9.753, 18.723], [3.824, 5.429, 14.766], [4.556, 9.322, 19.72], [2.497, 2.306, 14.68], [7.892, 8.72, 16.557], [3.303, 8.335, 14.81], [6.158, 5.99, 18.438], [1.012, 1.104, 16.603], [1.506, 3.762, 19.923], [10.224, 8.777, 14.857], [7.951, 2.09, 14.085], [6.609, 1.069, 18.608], [5.223, 8.289, 17.105]]}, "run_times": ["melt and quench of 2 cells with the learned potential PET-MAD, 64 runs (170 atoms): 2,215 to 4,688 s each on 4 vCPUs (AMD EPYC, Intel Xeon).", "r²SCAN relaxation in VASP, 128 runs (170 atoms): 1,305 to 7,396 s each on 16 vCPUs (AMD EPYC, Intel Xeon).", "HSE06 single point in VASP, 4 runs (170 atoms): 1,923 to 3,424 s each on 16 vCPUs (AMD EPYC, Intel Xeon)."]}